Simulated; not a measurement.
{"formula": "MgAg2Sn", "space_group": "P4/mmm", "property": "orbital make-up of the electronic states", "method": {"name": "r²SCAN, with Löwdin's projections of the states", "program": "our DFT code", "known_error": "In our tests on 61 crystals, our DFT code and VASP agreed within 0.05 eV on a centre and 1 point on a share nine times in ten, but another choice of orbitals often changes a share by 10 to 60% of itself, and typically moves a centre by 0.1 eV, or by 0.3 for an early metal's d and 0.7 for a metal's p."}, "notes": ["Our DFT code projects the states on free atoms' orbitals, made orthogonal by Löwdin's method, and our own script averages over energy, so counts and shares are approximate.", "A shell's centre is the mean energy of the middle 80% of its filled states, over all its element's atoms, and its marks are the means around their 10% and 90% points. Its count includes its share of the bonds, so a formally empty shell has one too.", "Energies are from the Fermi level, and states are counted down to −12 eV, or −17 for Sn 5s and Sn 5p. A shell may have gaps between its marks, so its centre is a mean and needn't be a level. Weight in a distant band can pull a mark far out, and the centre too.", "Densities of states are of both spins, and are converged to about 5%, except beside narrow peaks and in dips. Those at the Fermi level are averaged over about 0.1 eV, so beside a steep edge they take in its tail.", "The rest of the states lies in shells that aren't named, such as most elements' outer s, or in no orbital, as between the atoms. Most metals' empty p shells aren't projected on, so their neighbours' counts and shares take in part of that weight.", "These states are calculated without spin–orbit coupling, which would split Sn 5p.", "The remaining notes are on the crystal's structure and ground state.", "r²SCAN puts grey tin, the reference for Sn, about 0.1 eV per atom too far below white tin, the metal (against the real difference in Mehl et al., arXiv:2010.07168). So a metal's formation energy can be about 0.1 eV too high for each Sn atom, as our fit to measured intermetallics also finds, with a wide scatter. That changes its energy above the hull only where elemental Sn is a competing phase."], "caution": "The crystal's structure or ground state is in some doubt; see the notes after the results.", "values": {"filled_shells": {"Ag 4d": {"electrons_per_atom": 9.8, "centre_eV": -5.4, "lower_mark_eV": -6.2, "upper_mark_eV": -4.5}, "Sn 5s": {"electrons_per_atom": 1.7, "centre_eV": -7.14, "lower_mark_eV": -9.8, "upper_mark_eV": -1.9}, "Sn 5p": {"electrons_per_atom": 3.2, "centre_eV": -3.26, "lower_mark_eV": -6.8, "upper_mark_eV": -0.6}}, "states_at_the_fermi_level_per_eV_per_atom": 0.32, "mean_states_per_eV_per_atom_in_ranges_from_the_fermi_level": {"−1.5 to 0 eV": 0.29, "−0.3 to 0 eV": 0.31, "0 to 0.3 eV": 0.32, "0 to 1.5 eV": 0.28}, "shares_at_the_fermi_level_percent": {"Sn 5p": 49, "Ag 4d": 7, "Sn 5s": 6, "the rest": 38}, "states_at_the_fermi_level_per_eV_per_atom_of_its_element": {"Ag 4d": 0.043, "Sn 5s": 0.079, "Sn 5p": 0.63}}, "structure": {"cell": {"a": 3.571, "c": 6.184}, "sites": [["Mg", "1a", 0, 0, 0], ["Ag", "2h", 0.5, 0.5, 0.2324], ["Sn", "1b", 0, 0, 0.5]], "relaxed_in": "r²SCAN", "starting_structure": "a calculated one from the Alexandria database"}, "ground_state": {"method": "r²SCAN", "program": "our DFT code", "energy_above_hull_meV_per_atom": 81, "magnetic_order": "none"}, "notes_on_the_results": {"notes": ["Within 1.5 eV of the Fermi level the density of states, per eV and atom and averaged over about 0.1 eV, is highest (0.34) at +0.10 eV. Within 1.5 eV of the Fermi level it is lowest (0.23) at +0.60 eV.", "The remaining notes are on the crystal's structure and ground state.", "Another structure of this formula, one from Alexandria in space group P4/mmm too but with its atoms arranged differently, lies 36 meV per atom below the crystal."]}, "run_times": {"this_property": ["Our DFT code, r²SCAN single point with density of states (4 atoms, 600 k-points, 3,564-point k-mesh for the density of states): 36 s on 4 vCPUs (Intel Xeon)."]}}